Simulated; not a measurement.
{"formula": "IrVI6", "space_group": "P-31m", "property": "magnetic ground state among collinear orders", "method": {"name": "r²SCAN+U+rVV10 (U = 1 eV on V)", "program": "dft", "known_error": "On oxides and halides with a U in our tests, it told rightly whether a magnet has a net moment or is an antiferromagnet in 158 of 184, missed measured ordered moments by 0.3 μB on average, and gave an order to 10 of 11 that really have none. Its competing phases and elements may have used any of our builds. Put on one zero, their energies agreed within 0.13 meV per atom in nine of ten, but about one magnetic run in fifty ended in another state."}, "notes": ["The moments are spins alone, and a site's is that within a sphere whose radius is about 0.4 of its atom's shortest bond.", "The values with spin–orbit coupling rest on a further run, with no atom moved and the spins started along c. All the others leave it out.", "In our tests on five chlorides and bromides, the gap in r²SCAN with a U was up to 1.5 eV too narrow."], "caution": "Some of these results are doubtful; see the notes after them.", "values": {"magnetic_order": "antiferromagnetic", "kind_of_order_is_decided_in_this_method": false, "net_moment_μB_per_formula_unit": 0.0, "site_moments_μB": {"Ir": [0.03, -0.03], "V": [1.99, -1.99]}, "with_spin_orbit": {"sizes_of_spin_moments_μB": {"V": 2.0}}, "without_it_on_the_same_k_points": {"sizes_of_spin_moments_μB": {"V": 1.99}}, "list_of_orders": [{"order": "the ground state's order (spins opposed in none of the V–V pairs at 6.41 Å and 2/3 at 7.06 Å)", "energy_meV_per_magnetic_atom": -0.8}, {"order": "parallel spins", "energy_meV_per_magnetic_atom": 0}, {"order": "spins opposed in all of the V–V pairs at 6.41 Å and none at 7.06 Å", "energy_meV_per_magnetic_atom": 2.1}, {"order": "spins opposed in all of the V–V pairs at 6.41 Å and 2/3 at 7.06 Å", "energy_meV_per_magnetic_atom": 2.9}]}, "structure": {"cell": {"a": 7.057, "c": 6.407}, "sites": [["Ir", "1a", 0, 0, 0], ["V", "1b", 0, 0, 0.5], ["I", "6k", 0.3119, 0, 0.2408]], "relaxed_in": "r²SCAN+U+rVV10 (U = 1 eV on V)", "starting_structure": "a calculated one, made by putting other elements into a structure from the Materials Project or the Crystallography Open Database and relaxing it with the learned potential PET-OMat"}, "ground_state": {"method": "r²SCAN+U+rVV10", "program": "dft", "energy_above_hull_meV_per_atom": 34}, "notes_on_the_results": {"notes": ["By their coarse meshes of k-points, the list's energies can be several meV off.", "The magnetic order is undecided, since the lowest states are too close to rank with confidence. One of them has a net moment of 2.0 μB per formula unit, and the values are for another. Spins are parallel out to 6.41 Å, and opposed in 2/3 of the V–V pairs at 7.06 Å and in 2/3 at 9.53 Å. The spins form alternating (100) layers, 6.1 Å apart. With its spins parallel, the net moment is 2.00 μB per formula unit, which counts the spin outside the spheres too.", "This is the lowest state found from nine collinear starts. The list's distances and energies, per V, are from rougher runs with fewer k-points, on the structure relaxed from parallel spins. With the full k-points, and relaxed only where that promised a gain, this state lies 0.8 meV per V below parallel spins. Relaxing this order promised next to no gain, so its structure is the one to which the parallel start relaxed. The gap depends on the order: in r²SCAN+U+rVV10 and on the same k-points, another state, with a net moment of 2.0 μB per formula unit, has a gap that is 0.10 eV narrower. The list leaves out the state without moments, which lies at +1809.", "The electrons with a U may settle in several states, and this is the lowest that a search found in this cell."]}}